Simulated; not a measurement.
{"formula": "RbCrP2Se7", "space_group": "C2", "property": "Bader charges", "method": {"name": "r²SCAN+rVV10, with Bader's analysis of the density", "program": "our DFT code", "known_error": "In our tests on over 100 crystals, our DFT code's and VASP's mean charges of an element differed by 0.01 e in the median, and by about 0.3 e at most, in perchlorates, where our DFT code's match a calculation with all the electrons."}, "notes": ["Sites are numbered by element in the order of the structure's list, and are given only where an element's atoms differ by 0.05 e or more.", "A Bader charge is not an oxidation state: in a salt it's usually smaller, and in an alloy it also counts how the atoms share the space.", "Our own script averages the atoms' charges, and gives any maximum of the density on a bond between two like atoms of a non-metal or metalloid to those atoms.", "The remaining notes are on the crystal's structure and ground state.", "Without a U, the gap in r²SCAN+rVV10 of a compound with moments on an open d shell can be several times too narrow.", "r²SCAN+rVV10 can choose the wrong magnetic order, or give one to a crystal that really has none."], "values": {"mean_charges_e": {"Rb": 0.85, "Cr": 1.27, "P": 0.52, "Se": -0.45}, "charges_of_unlike_sites_e": {"Se1": -0.29, "Se2": -0.5, "Se3": -0.47, "Se4": -0.46}, "mean_basin_volumes_Å3": {"Rb": 29.7, "Cr": 10.8, "P": 15.0, "Se": 33.0}}, "structure": {"cell": {"a": 9.077, "b": 10.104, "c": 6.674, "beta": 97.85}, "sites": [["Rb", "2a", 0, 0, 0], ["Cr", "2b", 0, 0.5875, 0.5], ["P", "4c", 0.2021, 0.2398, 0.5774], ["Se", "2b", 0, 0.1027, 0.5], ["Se", "4c", 0.1453, 0.4181, 0.7333], ["Se", "4c", 0.1558, 0.6111, 0.2146], ["Se", "4c", 0.1786, 0.7582, 0.6843]], "relaxed_in": "r²SCAN+rVV10", "starting_structure": "a calculated one from the Open Quantum Materials Database"}, "ground_state": {"method": "r²SCAN+rVV10", "program": "our DFT code", "energy_above_hull_meV_per_atom": 0, "magnetic_order": "antiferromagnetic"}, "run_times": {"this_property": ["Our DFT code, r²SCAN+rVV10 single point with Bader charges (22 atoms, 64 k-points, spin-polarised): 3.0 min on 16 vCPUs (Intel Xeon)."]}}